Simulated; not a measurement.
{"series": "Responses to fields and strains: HfO2 with 2n Bi on cation sites and n anion vacancies, in a cell of 32 formula units, stress-free", "what_changes": "the number n", "about": "These values are gathered from the members' own records, and the series may have further members that aren't given here. A pair of members is compared in the methods that have both. The methods disagree on it if two put it in opposite orders, each by more than any stated margin, and it's otherwise too close to tell if one is within that margin. Signs are counted likewise. A percentage is null where the mean size is within the margin. Agreement between methods doesn't show that they're right.", "quantities": [{"quantity": "the polar phase's mean static permittivity", "methods_and_checks": ["DFT, for one domain at 0 K, from structures that the learned potential PET-MAD proposed. Each functional has its own relaxations. Against measurements, the static permittivity of stress-free cells in r²SCAN+rVV10 had errors of −31 to +145% (8 values) in HfO2 and its alloys and −11 to +27% (6 values) in ZrO2 and its alloys."], "members": [{"member": "n = 0 (Hf32O64)", "r²SCAN+rVV10": 20.9, "r²SCAN": 21.6, "PBEsol": 22.3, "LDA": 21.1, "HSE06": 20.8}, {"member": "n = 1 (Hf30Bi2O63)", "r²SCAN+rVV10": 22.0, "r²SCAN": 22.8, "PBEsol": 23.4, "LDA": 22.1, "HSE06": 22.0}, {"member": "n = 2 (Hf28Bi4O62)", "r²SCAN+rVV10": 24.0, "r²SCAN": 24.7, "PBEsol": 25.5, "LDA": 24.5, "HSE06": 24.1}], "agreement": {"margin": 0.2, "all methods": {"on_each_member's_sign": {"agree": 3, "disagree": 0}, "on_each_pair's_order": {"agree": 3, "disagree": 0}}, "r²SCAN against r²SCAN+rVV10": {"on_each_member's_sign": {"agree": 3, "disagree": 0}, "on_each_pair's_order": {"agree": 3, "disagree": 0}, "mean_difference": 0.733, "mean_absolute_difference_as_percent_of_the_mean_size": 3.3, "mean_absolute_difference_in_changes_between_members_as_percent_of_their_mean_size": 3.2}, "PBEsol against r²SCAN+rVV10": {"on_each_member's_sign": {"agree": 3, "disagree": 0}, "on_each_pair's_order": {"agree": 3, "disagree": 0}, "mean_difference": 1.43, "mean_absolute_difference_as_percent_of_the_mean_size": 6.4, "mean_absolute_difference_in_changes_between_members_as_percent_of_their_mean_size": 3.2}, "LDA against r²SCAN+rVV10": {"on_each_member's_sign": {"agree": 3, "disagree": 0}, "on_each_pair's_order": {"agree": 3, "disagree": 0}, "mean_difference": 0.267, "mean_absolute_difference_as_percent_of_the_mean_size": 1.2, "mean_absolute_difference_in_changes_between_members_as_percent_of_their_mean_size": 12.9}, "HSE06 against r²SCAN+rVV10": {"on_each_member's_sign": {"agree": 3, "disagree": 0}, "on_each_pair's_order": {"agree": 3, "disagree": 0}, "mean_difference": 0.0, "mean_absolute_difference_as_percent_of_the_mean_size": 0.3, "mean_absolute_difference_in_changes_between_members_as_percent_of_their_mean_size": 6.5}}}, {"quantity": "the polar phase's e33, in C/m²", "methods_and_checks": ["DFT, for one domain at 0 K, from structures that the learned potential PET-MAD proposed. Each functional has its own relaxations. Signs are for an axis along the polarisation, as counted from the fluorite structure. This quantity wasn't checked against measurements in HfO2 or ZrO2."], "members": [{"member": "n = 0 (Hf32O64)", "r²SCAN+rVV10": -1.4, "r²SCAN": -1.27, "PBEsol": -1.34, "LDA": -1.47, "HSE06": -1.3}, {"member": "n = 1 (Hf30Bi2O63)", "r²SCAN+rVV10": -1.33, "r²SCAN": -1.24, "PBEsol": -1.28, "LDA": -1.4, "HSE06": -1.27}, {"member": "n = 2 (Hf28Bi4O62)", "r²SCAN": -1.37, "PBEsol": -1.41, "LDA": -1.74, "HSE06": -1.49}]}, {"quantity": "the polar phase's d33 with its plane clamped, in pm/V", "methods_and_checks": ["DFT, for one domain at 0 K, from structures that the learned potential PET-MAD proposed. Each functional has its own relaxations. Signs are for an axis along the polarisation, as counted from the fluorite structure. This quantity wasn't checked against measurements in HfO2 or ZrO2."], "members": [{"member": "n = 0 (Hf32O64)", "r²SCAN+rVV10": -3.42, "r²SCAN": -3.1, "PBEsol": -3.42, "LDA": -3.64, "HSE06": -3.11}, {"member": "n = 1 (Hf30Bi2O63)", "r²SCAN+rVV10": -3.53, "r²SCAN": -3.27, "PBEsol": -3.55, "LDA": -3.73, "HSE06": -3.32}, {"member": "n = 2 (Hf28Bi4O62)", "r²SCAN": -4.13, "PBEsol": -4.68, "LDA": -6.88, "HSE06": -4.49}]}, {"quantity": "the tetragonal phase's mean static permittivity", "methods_and_checks": ["DFT, for one domain at 0 K, from structures that the learned potential PET-MAD proposed. Each functional has its own relaxations. Against measurements, the static permittivity of stress-free cells in r²SCAN+rVV10 had errors of −31 to +145% (8 values) in HfO2 and its alloys and −11 to +27% (6 values) in ZrO2 and its alloys."], "members": [{"member": "n = 0 (Hf32O64)", "r²SCAN+rVV10": 79.6, "r²SCAN": 122.1, "PBEsol": 85.4, "LDA": 56.2, "HSE06": 81.3}, {"member": "n = 1 (Hf30Bi2O63)", "note": "No value in r²SCAN+rVV10. It relaxed to a structure nearer to the polar phase."}, {"member": "n = 2 (Hf28Bi4O62)", "note": "In every method the tetragonal cell has distorted with the cell's own period, and only 38 to 52% of the Hf and Zr that could have eight bonds keep them. That can halve its permittivity.", "r²SCAN+rVV10": 33.0, "r²SCAN": 33.5, "PBEsol": 35.4, "LDA": 34.1, "HSE06": 32.8}], "agreement": {"margin": 0.6, "all methods": {"on_each_member's_sign": {"agree": 2, "disagree": 0}, "on_each_pair's_order": {"agree": 1, "disagree": 0}}, "r²SCAN against r²SCAN+rVV10": {"on_each_member's_sign": {"agree": 2, "disagree": 0}, "on_each_pair's_order": {"agree": 1, "disagree": 0}, "mean_difference": 21.5, "mean_absolute_difference_as_percent_of_the_mean_size": 38.2, "mean_absolute_difference_in_changes_between_members_as_percent_of_their_mean_size": 90.1}, "PBEsol against r²SCAN+rVV10": {"on_each_member's_sign": {"agree": 2, "disagree": 0}, "on_each_pair's_order": {"agree": 1, "disagree": 0}, "mean_difference": 4.1, "mean_absolute_difference_as_percent_of_the_mean_size": 7.3, "mean_absolute_difference_in_changes_between_members_as_percent_of_their_mean_size": 7.3}, "LDA against r²SCAN+rVV10": {"on_each_member's_sign": {"agree": 2, "disagree": 0}, "on_each_pair's_order": {"agree": 1, "disagree": 0}, "mean_difference": -11.1, "mean_absolute_difference_as_percent_of_the_mean_size": 21.8, "mean_absolute_difference_in_changes_between_members_as_percent_of_their_mean_size": 52.6}, "HSE06 against r²SCAN+rVV10": {"on_each_member's_sign": {"agree": 2, "disagree": 0}, "on_each_pair's_order": {"agree": 1, "disagree": 0}, "mean_difference": 0.75, "mean_absolute_difference_as_percent_of_the_mean_size": 1.7, "mean_absolute_difference_in_changes_between_members_as_percent_of_their_mean_size": 4.1}}}, {"quantity": "the monoclinic phase's mean static permittivity", "methods_and_checks": ["DFT, for one domain at 0 K, from structures that the learned potential PET-MAD proposed. Each functional has its own relaxations. Against measurements, the static permittivity of stress-free cells in r²SCAN+rVV10 had errors of −31 to +145% (8 values) in HfO2 and its alloys and −11 to +27% (6 values) in ZrO2 and its alloys."], "members": [{"member": "n = 0 (Hf32O64)", "r²SCAN+rVV10": 17.3, "r²SCAN": 17.6, "PBEsol": 18.2, "LDA": 17.5, "HSE06": 17.0}, {"member": "n = 1 (Hf30Bi2O63)", "r²SCAN+rVV10": 18.2, "r²SCAN": 18.5, "PBEsol": 19.1, "LDA": 18.3, "HSE06": 17.8}, {"member": "n = 2 (Hf28Bi4O62)", "r²SCAN+rVV10": 19.9, "r²SCAN": 20.3, "PBEsol": 20.4, "LDA": 19.3, "HSE06": 19.6}], "agreement": {"margin": 0.2, "all methods": {"on_each_member's_sign": {"agree": 3, "disagree": 0}, "on_each_pair's_order": {"agree": 3, "disagree": 0}}, "r²SCAN against r²SCAN+rVV10": {"on_each_member's_sign": {"agree": 3, "disagree": 0}, "on_each_pair's_order": {"agree": 3, "disagree": 0}, "mean_difference": 0.333, "mean_absolute_difference_as_percent_of_the_mean_size": 1.8, "mean_absolute_difference_in_changes_between_members_as_percent_of_their_mean_size": 3.8}, "PBEsol against r²SCAN+rVV10": {"on_each_member's_sign": {"agree": 3, "disagree": 0}, "on_each_pair's_order": {"agree": 3, "disagree": 0}, "mean_difference": 0.767, "mean_absolute_difference_as_percent_of_the_mean_size": 4.2, "mean_absolute_difference_in_changes_between_members_as_percent_of_their_mean_size": 15.4}, "LDA against r²SCAN+rVV10": {"on_each_member's_sign": {"agree": 3, "disagree": 0}, "on_each_pair's_order": {"agree": 3, "disagree": 0}, "mean_difference": -0.1, "mean_absolute_difference_as_percent_of_the_mean_size": 1.6, "mean_absolute_difference_in_changes_between_members_as_percent_of_their_mean_size": 30.8}, "HSE06 against r²SCAN+rVV10": {"on_each_member's_sign": {"agree": 3, "disagree": 0}, "on_each_pair's_order": {"agree": 3, "disagree": 0}, "mean_difference": -0.333, "mean_absolute_difference_as_percent_of_the_mean_size": 1.8, "mean_absolute_difference_in_changes_between_members_as_percent_of_their_mean_size": 3.8}}}]}